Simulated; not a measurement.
{"reaction": "[AlF₃(H₂O)₃] + F⁻ ⇌ [AlF₄(H₂O)₂]⁻ + H₂O", "what": "Binding of F⁻, to give Al(III) with 4 × fluoride, at a net charge of −1", "ligand": {"name": "fluoride", "as_a_neutral_molecule": "HF", "SMILES_without_its_movable_protons,_and_with_its_donors_numbered": "[F-:1]"}, "about": "An equilibrium in water at 25 °C and infinite dilution, of the sort that decides what wet etches, cleans and polishes dissolve and keep in solution. A complex here has one central atom, and is given in its lowest form found, with whatever number of bound waters that has. Ions and ligands are crossed to fill series, so many of these species would really precipitate, polymerise or react further, or form too slowly to be seen, and none of that is considered.", "series": ["Binding of F⁻, to give M(III) with 4 × fluoride, at a net charge of −1", "Binding of L, with a charge of −1, to give Al(III) with 4 × L, at a net charge of −1", "Binding of F⁻, to give Al(III) with n × fluoride, at a net charge of +3 − n"], "method": {"solvent": "There are two models of the water, both inside a continuum. The fuller one gives each solute 12 explicit outer waters, beyond any that are bound to its centre. The other has no outer waters. The continuum has no hydrogen bonds, and hydrates small or highly charged ions too weakly, so without outer waters a reaction that neutralises charge is often too favourable by many powers of ten.", "structures": "The learned potential OrbMol-v2, with a cheap continuum and corrections from DFT, searched the number of bound waters, the donors, the protons' places, the shape and the conformation. The lowest forms were then relaxed in B3LYP-D4 by PySCF, in C-PCM water with SMD's radii, with def2-SVP on H to F, def2-TZVP on heavier atoms (less the main groups' f functions), and diffuse functions on N, chalcogens and halogens. They were ranked by their free energy in ωB97M-V, the main method, less 8 kJ/mol for each bound water, which is our estimate of its gain from outer waters. The lowest was given outer waters, as were any close second and any likely form with one or two more bound waters, which may last only among outer ones. The lowest of those was then taken, by that method and the potential's vibrations, or by DFT's own where those were in doubt. It's used in every method. The model with no outer waters uses the form from which that cluster was begun, which needn't be its own lowest. Except under its clusters, a species is described below as it is with no outer waters.", "outer_waters": "The learned potential searched about 250 arrangements of the outer waters on that form, and B3LYP-D4 relaxed the whole of the likeliest cluster in which the solute keeps its protons and ligands. Its vibrations are from one-sided differences of DFT's forces, less the potential's estimate of their anharmonic error. A solute X has the chemical potential of X(H₂O)₁₂, less that of (H₂O)₁₂ at a twelfth of the liquid's concentration. One minimum so stands for the liquid's many arrangements. Bound waters may come off as it relaxes, which leaves more than 12 outer ones, and those further ones are subtracted at water's own chemical potential. The solute's conformation isn't searched again among the waters, so it may keep an inner hydrogen bond that they would really open. A free ligand, or an ion with only water's ligands, usually has the mean of two or three independent searches. Any CCSD(T) value with outer waters is ωB97M-V's, plus what CCSD(T) changes in the reaction without them, in which each proton is for this counted as H₃O⁺ less H₂O. There is none if a species has another form among the waters.", "free_energies": "All methods share the terms for nuclear motion: a rigid rotor with B3LYP-D4's unscaled harmonic vibrations, from differences of its forces, with Grimme's free-rotor entropy for modes under about 100 cm⁻¹. Small imaginary wavenumbers, which waters' nearly free turns often give, count as real. The terms include the spin's multiplicity and the symmetry number, which for a complex and its clusters is that of its donors on the nearest ideal polyhedron, halved if it's chiral and its ligand isn't. A linear complex has the whole molecule's, if that is larger. Other forms, conformers and orbital degeneracy aren't counted. Solutes are at 1 mol/L, and water is the pure liquid.", "energies": "Final energies are single points by PySCF, in the def2-TZVPD basis with density fitting, in SMD's continuum of water at 25 °C, with SMD18's radii for Br and I and at least 2 Å for each metal. Elements past Kr have def2's scalar-relativistic core potentials, and there is no other relativity, no spin–orbit coupling and no counterpoise correction. The second continuum is C-PCM, with 1.2 times the van der Waals radii (1.32 Å for H, and at least 2.4 Å for metals) and no surface tensions. The values in a vacuum are on the same structures. There most ions with two or more negative charges don't bind their last electrons, which only the basis holds in. CCSD(T) is a composite estimate of its basis limit in a vacuum, with ωB97M-V's solvation energy added: Hartree–Fock in quadruple zeta, MP2's correlation extrapolated from triple and quadruple zeta (both by PySCF), and Psi4's DLPNO-CCSD(T) less its local MP2 in triple zeta, with its normal cut-offs, but for a tight one on pairs and looser ones on triples. The bases are jun-cc-pV(n+d)Z for H, B to F and Al to Cl, cc-pwCVnZ for the d block, and aug-cc-pwCVnZ less its highest diffuse shell for the heavier p block, with core potentials from Cu on. The d block's outer cores and the heavier p block's d shells are correlated, and other cores are frozen. On 14 small reactions of ours, the local approximation was 0.014 eV (0.6% of their mean size) from canonical CCSD(T) on average, and at most 0.04 eV (3%), and bound every complex a little too weakly.", "water": "With outer waters, a water molecule's chemical potential is the step from (H₂O)₁₂ to (H₂O)₁₃, by the means of about 16 searches of each. Without them, it's that of one molecule in the continuum, at 55.34 mol/L.", "properties": "Charges, spins and Wiberg's bond orders are of ωB97M-V's orbitals in SMD, in intrinsic atomic orbitals that are built on the free atoms' Hartree–Fock orbitals. The frontier levels are that calculation's too, where the lowest empty one is often a diffuse state, and the dipole is about the centre of mass.", "tests": "Of 464 species that were searched again with twice the starts, 13 came out over 14 kJ/mol lower with outer waters, which is 2.5 powers of ten in a constant, and 13 as much higher. The largest fall was 25 kJ/mol. Of 925 searches of outer waters on ions that had several, 1 ended over 25 kJ/mol above their middle one, or the lower of two. Such a stray is left out, but wouldn't be noticed in a complex with a ligand, which nearly always has only one. In 189 reactions with no outer waters, ωB97M-V/def2-QZVPPD was 2.9 kJ/mol from the main method on average (4.2% of their free energies' mean size). In 189 reactions with no outer waters, ωB97M-V by Psi4 was 0.9 kJ/mol from the main method on average (1.3% of their free energies' mean size).", "runs": "The runs below include those on rival forms, whose warnings needn't apply to the forms that are used."}, "results": [{"model": "with 12 outer waters", "equation": "[AlF₃(H₂O)₃] + F⁻ ⇌ [AlF₄(H₂O)₂]⁻ + H₂O", "known_error": "Against 553 binding constants that were measured, or follow from measured constants, ωB97M-V's values with 12 outer waters were 2.5 powers of ten off on average (50% of their mean size), with a mean error of +1.8. The other methods' average misses were: PBE0-D3(BJ) 3.3, r²SCAN-D4 2.9, CCSD(T) 2.5 (on 131). Between like-charged cases that differ only in the ion or the ligand, the 2741 changes were off by 67% of their measured mean size, and 92% of the 1754 of a power of ten or more had the right sign. Within one oxidation state, the 2708 changes were off by 67% of their measured mean size, and 92% of the 1736 of a power of ten or more had the right sign. The check of ωB97M-V, whose marks were 2 powers of ten, 50% and 85%, was missed. For the 270 with a ligand that we class, like this one, as binding by one donor, the mean error was +0.3, with a standard deviation of 1.9. For the 16 with this case's charges, the mean error was −0.1, with a standard deviation of 2.0. For the 10 with this ion, the mean error was +3.8, with a standard deviation of 4.7. For the 44 with this ligand, the mean error was +0.1, with a standard deviation of 1.5.", "scatter": "Independent searches of one solute's outer waters scatter by about 6 kJ/mol, which here is a standard deviation of about 1.5 in the value.", "log₁₀ K of binding": {"ωB97M-V": 3.3, "PBE0-D3(BJ)": 2.6, "r²SCAN-D4": 2.9, "CCSD(T)": 4.5}, "agreement": "The 4 methods agree in sign, and span 1.9, or 58% of ωB97M-V's value. They share the structures and the model of the water, whose errors aren't in that spread."}, {"model": "with no outer waters", "equation": "[AlF₃(H₂O)₃] + F⁻ ⇌ [AlF₄(H₂O)₂]⁻ + H₂O", "known_error": "Against 553 binding constants that were measured, or follow from measured constants, ωB97M-V's values with no outer waters were 9.3 powers of ten off on average (185% of their mean size), with a mean error of +9.3. The other methods' average misses were: PBE0-D3(BJ) 10.0, r²SCAN-D4 10.1, LC-ωPBE-D3(BJ) 10.4, CCSD(T) 9.1 (on 188). Between like-charged cases that differ only in the ion or the ligand, the 2741 changes were off by 121% of their measured mean size, and 93% of the 1754 of a power of ten or more had the right sign. Within one oxidation state, the 2708 changes were off by 120% of their measured mean size, and 93% of the 1736 of a power of ten or more had the right sign. The check of ωB97M-V, whose marks were 2 powers of ten, 50% and 85%, was missed. For the 270 with a ligand that we class, like this one, as binding by one donor, the mean error was +6.9, with a standard deviation of 5.1. For the 16 with this case's charges, the mean error was +8.7, with a standard deviation of 4.2. For the 10 with this ion, the mean error was +20.4, with a standard deviation of 11.9. For the 44 with this ligand, the mean error was +14.4, with a standard deviation of 3.7.", "log₁₀ K of binding": {"ωB97M-V": 15.7, "PBE0-D3(BJ)": 15.6, "r²SCAN-D4": 16.4, "LC-ωPBE-D3(BJ)": 14.9, "CCSD(T)": 17.0}, "agreement": "The 5 methods agree in sign, and span 2.1, or 13% of ωB97M-V's value. They share the structures and the model of the water, whose errors aren't in that spread.", "in_another_continuum": {"ωB97M-V in C-PCM": 16.1}}], "free_energy's_parts_kJ_per_mol": {"ωB97M-V energy in a vacuum": -206.0, "ωB97M-V SMD solvation": 118.9, "B3LYP-D4 nuclear motion, with spin and symmetry": -2.8, "total with no outer waters": -89.8, "ωB97M-V change to the model with outer waters": 71.1, "total with 12 outer waters": -18.7}, "species": [{"species": "[AlF₃(H₂O)₃]", "spin": "singlet", "coordination_number": 6, "shape": "octahedral", "opposite_each_other": ["F and F", "F and H₂O", "H₂O and H₂O"], "bonds_to_the_centre": [{"donor": "F", "B3LYP-D4_lengths_Å": [1.754, 1.755, 1.759], "ωB97M-V_bond_orders": [0.47, 0.47, 0.49]}, {"donor": "H₂O", "B3LYP-D4_lengths_Å": [1.994, 1.996, 2.048], "ωB97M-V_bond_orders": [0.31, 0.32, 0.29]}], "ωB97M-V_charges_e": {"Al": 1.55, "F, on average": -0.7, "H₂O, on average": 0.19}, "most_positive_proton": {"on": "O", "ωB97M-V_charge_e": 0.443, "B3LYP-D4_bond_length_Å": 0.972}, "ωB97M-V_levels_eV": {"highest filled": -11.848, "lowest empty": 0.497}, "ωB97M-V_dipole_D": 11.95, "ωB97M-V_SMD_solvation_energy_kJ_per_mol": -186.4, "CCSD_T1_diagnostic": 0.011, "B3LYP-D4_zero_point_energy_kJ_per_mol": 214.0, "symmetry_number": 2, "searched": {"relaxations by the learned potential": 352, "constitutions ranked by DFT": 12, "forms that DFT began to relax": 12}, "other_forms": [{"form": "[AlF₃(H₂O)₂]", "spin": "singlet", "shape": "trigonal bipyramidal", "donors": {"F": 3, "H₂O": 2}, "free_energy_above_it_with_no_outer_waters_kJ_per_mol": {"ωB97M-V": 2.3, "PBE0-D3(BJ)": -2.6, "r²SCAN-D4": 4.2, "LC-ωPBE-D3(BJ)": -0.5}}, {"form": "[AlF₃(H₂O)]", "spin": "singlet", "shape": "tetrahedral", "donors": {"F": 3, "H₂O": 1}, "free_energy_above_it_with_no_outer_waters_kJ_per_mol": {"ωB97M-V": 14.3, "PBE0-D3(BJ)": 6.0, "r²SCAN-D4": 19.3, "LC-ωPBE-D3(BJ)": 8.1}}], "its_clusters_with_outer_waters": [{"hydrogen_bonds_given_to_the_outer_waters": 6, "hydrogen_bonds_taken_from_them": 5, "ωB97M-V_charge_on_them_e": 0.23, "B3LYP-D4_bonds_to_the_centre_Å": {"F": [1.788, 1.797, 1.802], "H₂O": [1.951, 1.96, 1.962]}, "ωB97M-V_chemical_potential_less_that_with_no_outer_waters_kJ_per_mol": -38.2}]}, {"species": "F⁻", "spin": "singlet", "ωB97M-V_most_negative_donor's_charge_e": -1.0, "ωB97M-V_levels_eV": {"highest filled": -10.196, "lowest empty": 3.901}, "ωB97M-V_dipole_D": 0.0, "ωB97M-V_SMD_solvation_energy_kJ_per_mol": -358.7, "CCSD_T1_diagnostic": 0.0207, "B3LYP-D4_zero_point_energy_kJ_per_mol": 0.0, "symmetry_number": 1, "its_clusters_with_outer_waters": [{"hydrogen_bonds_given_to_the_outer_waters": 0, "hydrogen_bonds_taken_from_them": 5, "ωB97M-V_charge_on_them_e": -0.36, "ωB97M-V_chemical_potential_less_that_with_no_outer_waters_kJ_per_mol": -73.5}, {"hydrogen_bonds_given_to_the_outer_waters": 0, "hydrogen_bonds_taken_from_them": 4, "ωB97M-V_charge_on_them_e": -0.35, "ωB97M-V_chemical_potential_less_that_with_no_outer_waters_kJ_per_mol": -68.4}, {"hydrogen_bonds_given_to_the_outer_waters": 0, "hydrogen_bonds_taken_from_them": 4, "ωB97M-V_charge_on_them_e": -0.33, "ωB97M-V_chemical_potential_less_that_with_no_outer_waters_kJ_per_mol": -70.5}]}, {"species": "[AlF₄(H₂O)₂]⁻", "spin": "singlet", "coordination_number": 6, "shape": "octahedral", "opposite_each_other": ["F and F", "F and H₂O", "F and H₂O"], "bonds_to_the_centre": [{"donor": "F", "B3LYP-D4_lengths_Å": [1.774, 1.774, 1.778, 1.779], "ωB97M-V_bond_orders": [0.47, 0.47, 0.45, 0.45]}, {"donor": "H₂O", "B3LYP-D4_lengths_Å": [2.097, 2.098], "ωB97M-V_bond_orders": [0.26, 0.26]}], "ωB97M-V_charges_e": {"Al": 1.53, "F, on average": -0.71, "H₂O, on average": 0.16}, "most_positive_proton": {"on": "O", "ωB97M-V_charge_e": 0.431, "B3LYP-D4_bond_length_Å": 0.971}, "ωB97M-V_levels_eV": {"highest filled": -11.552, "lowest empty": 0.632}, "ωB97M-V_dipole_D": 14.15, "ωB97M-V_SMD_solvation_energy_kJ_per_mol": -395.3, "CCSD_T1_diagnostic": 0.012, "B3LYP-D4_zero_point_energy_kJ_per_mol": 152.6, "symmetry_number": 2, "searched": {"relaxations by the learned potential": 352, "constitutions ranked by DFT": 7, "forms that DFT began to relax": 6}, "other_forms": [{"form": "[AlF₄]⁻", "spin": "singlet", "shape": "tetrahedral", "donors": {"F": 4}, "free_energy_above_it_with_no_outer_waters_kJ_per_mol": {"ωB97M-V": -33.4, "PBE0-D3(BJ)": -43.6, "r²SCAN-D4": -29.4, "LC-ωPBE-D3(BJ)": -40.7}}, {"form": "[AlF₄(H₂O)]⁻", "spin": "singlet", "shape": "trigonal bipyramidal", "donors": {"F": 4, "H₂O": 1}, "free_energy_above_it_with_no_outer_waters_kJ_per_mol": {"ωB97M-V": -11.0, "PBE0-D3(BJ)": -16.7, "r²SCAN-D4": -9.1, "LC-ωPBE-D3(BJ)": -14.6}}], "B3LYP-D4_harmonic_wavenumbers_cm⁻¹": "106 122 158 162 169 212 222 242 260 264 313 315 325 401 449 492 573 574 577 600 673 1562 1566 3755 3759 3832 3834", "B3LYP-D4_atoms_Å": "Al 0.000 0.000 0.000; F 0.239 1.660 -0.577; F -1.632 -0.225 -0.657; F 0.855 -0.787 -1.346; F -0.523 0.450 1.638; O -0.084 -1.952 0.760; O 1.913 0.058 0.859; H 0.585 -2.553 0.393; H -0.007 -2.025 1.725; H 1.923 -0.066 1.822; H 2.535 -0.594 0.499", "forms_compared_with_outer_waters": {"about": "Each is from its own search, and as DFT left it. Their free energies are by ωB97M-V and the learned potential's vibrations, and are unsure by about 10 kJ/mol. ", "forms": [{"form": "[AlF₄(H₂O)₂]⁻", "spin": "singlet", "shape": "octahedral", "donors": {"F": 4, "H₂O": 2}, "free_energy_kJ_per_mol": 0}, {"form": "[AlF₄]⁻", "spin": "singlet", "shape": "tetrahedral", "donors": {"F": 4}, "free_energy_kJ_per_mol": 44}]}, "its_clusters_with_outer_waters": [{"hydrogen_bonds_given_to_the_outer_waters": 4, "hydrogen_bonds_taken_from_them": 6, "ωB97M-V_charge_on_them_e": -0.03, "B3LYP-D4_bonds_to_the_centre_Å": {"F": [1.793, 1.795, 1.824, 1.826], "H₂O": [1.955, 1.974]}, "ωB97M-V_chemical_potential_less_that_with_no_outer_waters_kJ_per_mol": -46.9}], "the_first_cluster's_B3LYP-D4_atoms_Å": "Al 0.000 0.000 0.000; F -0.187 1.798 -0.261; F -1.735 -0.323 -0.462; F 0.537 -0.215 -1.699; F -0.474 0.081 1.728; O 0.300 -1.936 0.247; O 1.839 0.322 0.581; H 1.126 -2.309 -0.167; H 0.314 -2.257 1.186; H 2.237 -0.251 1.297; H 2.552 0.663 -0.012; O 2.654 0.801 4.491; H 1.816 1.229 4.166; H 2.456 0.508 5.393; O 0.906 3.642 1.364; H 0.521 2.973 0.750; H 1.851 3.653 1.150; O 2.604 -2.906 -0.764; H 2.514 -3.740 -1.250; H 2.835 -2.229 -1.451; O 2.928 -0.889 -2.567; H 3.453 -0.169 -2.164; H 2.003 -0.628 -2.335; O 3.625 1.439 -1.144; H 2.953 2.070 -1.513; H 4.338 1.982 -0.778; O 1.510 2.863 -2.075; H 1.503 3.814 -1.889; H 0.838 2.480 -1.464; O 2.739 -1.178 2.584; H 1.967 -1.759 2.754; H 2.741 -0.529 3.330; O -2.015 -2.088 3.644; H -2.501 -1.929 2.794; H -2.520 -2.778 4.100; O 0.390 1.876 3.476; H 0.050 1.172 2.872; H 0.631 2.597 2.852; O -3.300 -1.595 1.275; H -2.706 -1.133 0.634; H -3.561 -2.414 0.828; O 0.451 -2.803 2.813; H 0.550 -3.763 2.899; H -0.444 -2.584 3.188; O -2.681 0.503 -2.830; H -3.645 0.455 -2.753; H -2.344 0.200 -1.956"}], "run_times": ["a search by a learned potential (OrbMol-v2, with a cheap continuum), with single points by B3LYP-D4 in C-PCM water in PySCF, 3 runs (3 to 13 atoms): 18 to 102 s each on 8 vCPUs (AMD EPYC).", "relaxation of the likeliest forms by B3LYP-D4 in C-PCM water, in PySCF, 5 runs (3 to 13 atoms): 17 to 416 s each on 4 vCPUs (AMD EPYC).", "a search by a learned potential (OrbMol-v2, with a cheap continuum), with single points and forces by B3LYP-D4 in C-PCM water in PySCF, 2 runs (11 to 13 atoms): 70 to 130 s each on 8 vCPUs (AMD EPYC).", "vibrations by B3LYP-D4 in C-PCM water, in PySCF, 7 runs (3 to 13 atoms): 5 to 328 s each on 4 vCPUs (AMD EPYC).", "def2-TZVPD single points in PySCF, in four functionals in SMD water, and in ωB97M-V also in C-PCM and a vacuum, 11 runs (1 to 13 atoms): 8 to 225 s each on 4 vCPUs (AMD EPYC).", "a search of outer waters by a learned potential (OrbMol-v2, with a cheap continuum), 6 runs (37 to 49 atoms): 409 to 858 s each on 32 vCPUs (AMD EPYC).", "relaxation with outer waters by B3LYP-D4 in C-PCM water, in PySCF, 6 runs (37 to 49 atoms): 219 to 760 s each on 16 vCPUs (AMD EPYC).", "vibrations with outer waters by B3LYP-D4 in C-PCM water, in PySCF, 7 runs (37 to 49 atoms): 590 to 2,000 s each on 32 vCPUs (AMD EPYC, Intel Xeon).", "def2-TZVPD single points in PySCF, in three functionals in SMD water, 3 runs (41 to 49 atoms): 573 to 769 s each on 16 vCPUs (AMD EPYC).", "single point by B3LYP-D4 in C-PCM water, in PySCF (1 atoms): 10 s on 4 vCPUs (AMD EPYC).", "def2-TZVPD single points in PySCF, in three functionals in SMD water, 3 runs (37 atoms): 510 to 528 s each on 8 vCPUs (AMD EPYC)."]}